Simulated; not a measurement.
{"formula": "NbFeRuGa", "space_group": "F-43m", "property": "magnetic ground state among collinear orders", "method": {"name": "r²SCAN", "program": "dft", "known_error": "On insulators without a U in our tests, it told rightly whether a magnet has a net moment or is an antiferromagnet in 124 of 135, missed measured ordered moments by 0.4 μB on average, and gave an order to 9 of 22 that really have none. Its competing phases and elements may have used one too. Put on one zero, their energies agreed within 0.13 meV per atom in nine of ten, but about one magnetic run in fifty ended in another state."}, "notes": ["The moments are spins alone, and a site's is that within a sphere whose radius is about 0.4 of its atom's shortest bond.", "r²SCAN puts the magnetic metals Cr, Fe and Co too low in energy beside many of their compounds, so one that has been made can seem unstable, most of all where that element is among its competing phases."], "caution": "Some of these results are doubtful; see the notes after them.", "structure": {"cell": {"a": 6.042}, "sites": [["Nb", "4a", 0, 0, 0], ["Fe", "4c", 0.25, 0.25, 0.25], ["Ru", "4d", 0.75, 0.75, 0.75], ["Ga", "4b", 0.5, 0.5, 0.5]], "relaxed_in": "r²SCAN", "starting_structure": "a calculated one from the Open Quantum Materials Database"}, "values": {"magnetic_order": "antiferromagnetic", "kind_of_order_is_decided_in_this_method": true, "net_moment_μB_per_formula_unit": 0.0, "site_moments_μB": {"Nb": [0.05, -0.05], "Fe": [0.79, -0.79]}, "list_of_orders": [{"order": "the ground state's order (spins opposed in half of the Fe–Fe pairs at 4.27 Å)", "energy_meV_per_magnetic_atom": -5.2}, {"order": "no moments", "energy_meV_per_magnetic_atom": 0}]}, "ground_state": {"method": "r²SCAN", "program": "dft", "energy_above_hull_meV_per_atom": 98}, "notes_on_the_results": {"notes": ["By their coarse meshes of k-points, the list's energies can be several meV off.", "Spins are opposed in half of the Fe–Fe pairs at 4.27 Å and in all at 6.04 Å. The spins form alternating (111) layers, 3.5 Å apart.", "This is the lowest state found from nine collinear starts. The list's distances and energies, per Fe, are from rougher runs with fewer k-points, on the structure relaxed from parallel spins. With the two compared states relaxed and with the full k-points, this state lies 6.0 meV per Fe below the state without moments.", "Calculated moments can open a gap as narrow as this crystal's in one that is really a metal, as r²SCAN's do in TaSe₂, though a real gap may also be wider."]}}